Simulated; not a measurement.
{"formula": "Ba3Hf2MoO9", "space_group": "C2/m", "property": "orbital make-up of the electronic states", "method": {"name": "r²SCAN+U (U = 2.7 eV on Mo), with Löwdin's projections of the states", "program": "our DFT code", "known_error": "In our tests on eleven compounds of Cr to Ni, VASP's U, which acts on other orbitals than our DFT code's, gave the d states 1 to 9 points more of the valence edge, in one made the lowest empty state another band's, and moved the d states' centre up by up to 0.4 eV and the anion's p down by up to 0.6 in the five where those were compared, while another choice of orbitals often changes a share by 10 to 60% of itself."}, "notes": ["Our DFT code projects the states on free atoms' orbitals, made orthogonal by Löwdin's method, and our own script averages over energy, so counts and shares are approximate.", "A shell's centre is the mean energy of the middle 80% of its filled states, over all its element's atoms, and its marks are the means around their 10% and 90% points. Its count includes its share of the bonds, so a formally empty shell has one too.", "What a shell has below the lowest energy that is counted, as in the 2s bands of N, O and F, is left out, so its count can be short.", "Energies are from the valence-band top, and states are counted down to −12 eV, or −17 for Ba 5p. A shell may have gaps between its marks, so its centre is a mean and needn't be a level. Weight in a distant band can pull a mark far out, and the centre too.", "The U lowers the filled states of the shell that it acts on and raises the empty ones, so these figures depend on its size.", "The shares of the highest filled and the lowest empty state are means over any states that are degenerate with them. Those within 0.3 eV can differ, since a flatter band nearby can outweigh that state.", "The rest of the states lies in shells that aren't named, such as most elements' outer s, or in no orbital, as between the atoms. Most metals' empty p shells aren't projected on, so their neighbours' counts and shares take in part of that weight.", "The empty d shell of Ba is projected on for the shares, and not for the counts.", "The d shell of Ba is wide enough to take in part of the neighbours' states, so its weight in the filled states can be too high.", "These states are calculated without spin–orbit coupling, which would split Ba 5p and Hf 5d.", "The remaining notes are on the crystal's structure and ground state.", "The gap in r²SCAN+U may be too narrow, but a U on Mo or W can also open a gap in a crystal that is really a metal.", "r²SCAN+U can choose the wrong magnetic order, or give one to a crystal that really has none.", "With a U, an order of the d orbitals can distort a crystal far more than it really does."], "caution": "The crystal's structure or ground state is in some doubt; see the notes after the results.", "values": {"filled_shells": {"Ba 5p": {"electrons_per_atom": 5.9, "centre_eV": -11.89, "lower_mark_eV": -12.2, "upper_mark_eV": -10.7}, "Hf 5d": {"electrons_per_atom": 1.8, "centre_eV": -4.17, "lower_mark_eV": -5.5, "upper_mark_eV": -2.8}, "Mo 4d": {"electrons_per_atom": 3.7, "centre_eV": -3.73, "lower_mark_eV": -5.7, "upper_mark_eV": -0.1}, "O 2p": {"electrons_per_atom": 5.1, "centre_eV": -3.25, "lower_mark_eV": -5.2, "upper_mark_eV": -1.9}}, "shares_within_0.3_eV_of_the_valence_band_top_percent": {"Mo 4d": 48, "O 2p": 42, "Hf 5d": 4, "Ba 5d": 3, "the rest": 3}, "shares_within_0.3_eV_of_the_conduction_band_bottom_percent": {"Mo 4d": 65, "Hf 5d": 16, "O 2p": 13, "Ba 5d": 4, "the rest": 2}, "shares_of_the_highest_filled_state_percent": {"O 2p": 47, "Mo 4d": 46, "Ba 5d": 2, "Hf 5d": 2, "the rest": 2}, "shares_of_the_lowest_empty_state_percent": {"Mo 4d": 64, "Hf 5d": 21, "O 2p": 9, "Ba 5d": 5, "the rest": 2}}, "structure": {"cell": {"a": 10.204, "b": 5.84, "c": 7.188, "beta": 90.74}, "sites": [["Ba", "2a", 0, 0, 0], ["Ba", "4i", 0.3327, 0, 0.664], ["Hf", "4i", 0.333, 0, 0.1683], ["Mo", "2c", 0, 0, 0.5], ["O", "2b", 0, 0.5, 0], ["O", "4e", 0.25, 0.25, 0], ["O", "4i", 0.1698, 0, 0.3343], ["O", "8j", 0.0798, 0.2457, 0.6643]], "relaxed_in": "r²SCAN+U (U = 2.7 eV on Mo)", "starting_structure": "a calculated one from the Alexandria database"}, "ground_state": {"method": "r²SCAN+U", "program": "our DFT code", "energy_above_hull_meV_per_atom": 5, "magnetic_order": "antiferromagnetic"}, "notes_on_the_results": {"notes": ["The highest energy at which Ba 5p holds most of the states is −11.63 eV, and the next band begins 0.35 eV above that.", "The remaining notes are on the crystal's structure and ground state.", "The crystal's relaxation began in space group P-3m1 with 15 atoms in the primitive cell, and didn't keep that symmetry.", "The electrons with a U may settle in several states, and this is the lowest that a search found in this cell."]}, "run_times": {"this_property": ["Our DFT code, r²SCAN+U single point with density of states, 2 runs (30 atoms, 5×5×5 k-mesh, 11×11×11 k-mesh for the density of states, spin-polarised): 8.0 to 8.2 min each on 16 vCPUs (AMD EPYC).", "Of these, the runs added for the analysis of the shells (methods run: r²SCAN+U) used 2.1 vCPU-hours.", "Of these, the runs added for the analysis of the band edges (methods run: r²SCAN+U) used 2.2 vCPU-hours.", "A calculation may also rest on runs that weren't added for it."]}}